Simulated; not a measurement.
{"formula": "Zn3Fe3(AsO4)4", "space_group": "P2_1/c", "property": "band gap and magnetic moments under pressure", "method": {"name": "r²SCAN+U (U = 2.5 eV on Fe), from cells of slightly less and more volume with the shape and atoms relaxed, at 0 K", "program": "dft", "known_error": "In our tests of r²SCAN on nine mostly stiff crystals without moments, the gap's dE/d ln V was on average 1.0 eV from the measured one and its dE/dP 7 meV per GPa, though a soft crystal's error per GPa can be many times that, and those tests say nothing of a magnet's slopes."}, "notes": ["The remaining notes are on the crystal's structure and ground state.", "In our tests on oxides, the gap in r²SCAN with a U missed measured ones by 0.5 eV on average, and was about as often too wide as too narrow.", "r²SCAN+U can choose the wrong magnetic order, or give one to a crystal that really has none."], "caution": "Some of these results are doubtful; see the notes after them.", "structure": {"cell": {"a": 8.365, "b": 5.245, "c": 15.768, "beta": 109.29}, "sites": [["Zn", "2a", 0, 0, 0], ["Zn", "4e", 0.288, 0.0864, 0.277], ["Fe", "2d", 0.5, 0, 0.5], ["Fe", "4e", 0.2135, 0.5368, 0.377], ["As", "4e", 0.0351, -0.0003, 0.6454], ["As", "4e", 0.4164, 0.523, 0.606], ["O", "4e", 0.0022, 0.6839, 0.6234], ["O", "4e", 0.0869, 0.1776, 0.5717], ["O", "4e", 0.1523, 0.5982, 0.8412], ["O", "4e", 0.1874, 0.0662, 0.7461], ["O", "4e", 0.2501, 0.5906, 0.5139], ["O", "4e", 0.3874, 0.5861, 0.7028], ["O", "4e", 0.4261, 0.2378, 0.898], ["O", "4e", 0.5154, 0.2469, 0.5997]], "relaxed_in": "r²SCAN+U (U = 2.5 eV on Fe)", "starting_structure": "a calculated one from the Materials Project"}, "values": {"gap_slope_with_pressure_meV_per_GPa": -15.9, "gap_slope_with_log_volume_eV": 0.96, "least_direct_gap_slope_with_log_volume_eV": 0.75, "log_moment_slope_with_log_volume": 0.05, "hydrostatic_bulk_modulus_GPa": 60.6}, "ground_state": {"method": "r²SCAN+U", "program": "dft", "energy_above_hull_meV_per_atom": 48, "band_gap_eV": 1.69, "magnetic_order": "antiferromagnetic", "kind_of_order_is_decided_in_this_method": false}, "notes_on_the_results": {"notes": ["With 2% less and more volume (steps of 0.02 in ln V), and the shape and atoms relaxed, in the same magnetic order, the pressure changes by +1.24 and −1.18 GPa, which is a bulk modulus of 60.6 GPa. Each 1% of volume changes a by 0.52%, b by 0.45% and c by 0.08%, and the angles too.", "The r²SCAN+U gap changes by −22 meV when squeezed and by +17 meV when stretched, so dE/d ln V is 0.96 eV and dE/dP is −15.9 meV per GPa.", "The least direct gap changes by −19 meV when squeezed and by +11 meV when stretched, so its dE/d ln V is 0.75 eV and its dE/dP is −12.4 meV per GPa. The two sides differ, so that slope is rough.", "The integral of the spin density's size, which is 0.46 μB per atom, changes by −0.12% when squeezed and by +0.07% when stretched, so d ln m/d ln V is 0.05.", "A slope of under 1 eV in the volume is within the method's error, so even its sign is unsure.", "The remaining notes are on the crystal's structure and ground state.", "The magnetic order is undecided, since the lowest states are too close to rank with confidence."]}, "run_times": {"this_property": ["r²SCAN+U relaxation in a fixed cell, 9 runs (52 atoms, 60 k-points, spin-polarised): from 3.0 min (4 steps) to 8.2 min (6 steps) on 16 vCPUs (AMD EPYC), summing to 45 min.", "r²SCAN+U single point with band energies, 3 runs (52 atoms, 60 k-points, bands at 44 k-points, spin-polarised): 1.7 to 2.4 min each on 16 vCPUs (AMD EPYC), summing to 6.0 min.", "Together these used 13 vCPU-hours."]}}